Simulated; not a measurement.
{"film": "amorphous In₂O₃", "defect": "one added H", "method": "Plane-wave PAW DFT in VASP 6.6.1, with the potentials In_d, Ga_d_GW, Zn, O and H, at 450 eV, in a periodic amorphous cell of about 72 metal atoms, made self-consistent at the one k-point (¼, ¼, ¼). Each run begins with a rough one in PBEsol, which in a charged cell gives a BRMIX warning, as it starts from neutral atoms. Every run is a single point at a structure that r²SCAN relaxed in our DFT code, in a cell that a learned potential had quenched. A defect's structure is a minimum from a search about one site. It needn't be the lowest there, nor its charge the stable one. The cell has one defect for about 100 O, and a uniform background cancels any charge. Its O are matched to the perfect film's by the least movement, which also names any vacant site, and a distance from the defect is from the nearest of that site and its H. r²SCAN and LAK are meta-GGAs, and HSE06 is a screened hybrid. A quadrupole coupling, as NMR sees it, is C_Q = eQV_zz/h, where V_zz is the largest principal value in size of the electric field gradient at the nucleus, with the atoms at rest and no spin. η is that tensor's asymmetry, from 0 to 1, and near 1 the sign of C_Q means little. Q is 2.85783 for ²H, −25.58 for ¹⁷O, 772 for ¹¹⁵In, 107 for ⁷¹Ga and 122 for ⁶⁷Zn, in mb (Pyykkö, Mol. Phys. 116, 1328, 2018), the last good to 8%. The cores are frozen, so their polarisation is left out. The atoms described are any H, any hydroxyl's O, the nearest metal to any H on metal and, where electrons are trapped, the nearby metal or pair of metals whose spheres gain most s electrons in r²SCAN. Beside an H, those must also match the metals that hold the electrons in our DFT code. If that leaves no O or no metal, the most changed one is added, which is that within 4 Å whose 1s level the defect moves most, up or down. In, Ga and Zn count as bonded to O within 2.65, 2.35 and 2.5 Å, and to H within 2.45, 2.2 and 2.25, and H to O within 1.3.", "film's_making": "The film is modelled by 7 cubic, periodic and stoichiometric cells of 180 atoms, with no surface and no hydrogen of their own. A learned potential cooled each from a melt, at 30 K/ps from 1,900 to 700 K, at no pressure. Most compositions were cooled more slowly, but those like this one then tend to crystallise. 5 more of this film's cells were dropped for beginning to crystallise. r²SCAN relaxed the cells to zero pressure, though a cube keeps a shear stress of about 1 GPa, and aged them: it put a vacancy (neutral, and +2) or a proton at each O, or a hydride beside each metal atom, relaxed, undid that and relaxed again, and kept any form that was over 0.04 eV lower with no O–O or metal–metal bond. A wider search can still find lower ones. A sputtered or ALD film isn't made so, and its structure may differ.", "known_errors": "Against PySCF's r²SCAN with all electrons in 11 small molecules, the gradients at In, Ga and Zn were on average 10 to 12% too small with the usual potentials, and 2 to 4% with semicore ones, which free the next s and p shells. With either they were about 4% too small at O, and 3% too large at H. In four cells of amorphous InGaZnO₄, semicore potentials raised In's by 10%, Ga's by 9% and Zn's by 4%. No value here is corrected for that. In five defects' cells with the usual potentials, a cutoff of 600 eV or four k-points moved an element's in r²SCAN by under 1% on average. No larger cell was tried, and no second code has repeated a film.", "lab_check": "Against seven measured couplings of Zn, Ga and O in crystalline oxides and hydroxides, r²SCAN's median miss was 20%, which misses our bar of 15%, LAK's 20% and HSE06's 18%. r²SCAN's were 20 to 26% too small at three Ga, 43% at the one Zn, and up to 17% too large at three O. With semicore potentials, which we tried afterwards, its median miss was 18%. We found none at In or H, or in a film.", "series": "Quadrupole couplings: added H atoms in amorphous In₂O₃", "cell": {"name": "cell 7, site 157", "atoms_with_no_defect": "In72 O108", "side_Å": 13.59, "film's_density_g/cm³": 6.77}, "charge": "−1", "hydrogen_is": "H on metal", "atoms_within_4_Å_of_the_defect_or_described_below,_by_their_numbers_in_this_cell,_xyz_in_Å": "H 180: 0.00 0.00 0.00; In 48: 0.27 1.45 1.13; O 168: -0.34 -2.24 -1.46; O 122: 1.63 0.04 2.23; In 66: -0.42 -0.58 -2.67; In 24: -0.17 -2.73 0.49; O 169: 1.35 2.52 -0.42; O 166: 2.84 -0.11 -0.95; O 103: -1.46 2.58 0.57; In 32: 2.81 -1.03 0.90; O 79: -0.98 0.94 2.85; O 96: -2.25 0.30 -2.20; O 157: -3.17 -0.44 0.83; O 148: -1.04 -2.22 2.26; O 149: 0.49 1.23 -3.22; O 75: 1.82 -2.80 1.03; In 65: 2.25 1.67 -2.10; In 56: -2.49 2.16 -1.33; In 26: 0.12 -0.81 3.49; In 50: -2.86 1.39 1.87", "about_this_form": ["This form came from a search for H on metal, which usually isn't the lowest at this charge: in r²SCAN a hydroxyl beside a metal–metal bond is often lower."], "nuclei": [{"nucleus": "²H of atom 180", "is": "an H on metal", "neighbours_(and_how_many_O_each_metal_has)": "In at 1.85 Å (5 O); nearest O at 2.69 and 2.76 Å", "C_Q_MHz": {"r²SCAN": 0.041, "LAK": 0.043, "HSE06": 0.042}, "η": {"r²SCAN": 0.16, "LAK": 0.16, "HSE06": 0.17}}, {"nucleus": "¹⁷O of atom 122", "is": "the most changed O within 4 Å", "neighbours_(and_how_many_O_each_metal_has)": "In at 2.07 Å (4 O), In at 2.14 Å (5 O), In at 2.19 Å (6 O), In at 2.25 Å (5 O)", "from_the_defect_Å": 2.76, "in_the_perfect_film": "In at 2.08 Å (4 O), In at 2.15 Å (5 O), In at 2.26 Å (6 O), In at 2.28 Å (6 O)", "moved_from_there_Å": 0.29, "in_the_perfect_film_in_r²SCAN": {"C_Q_MHz": -2.17, "η": 0.93}, "C_Q_MHz": {"r²SCAN": -2.67, "LAK": -2.52, "HSE06": -2.8}, "η": {"r²SCAN": 0.74, "LAK": 0.72, "HSE06": 0.73}}, {"nucleus": "¹¹⁵In of atom 48", "is": "the nearest metal to an H on metal", "neighbours": "O at 2.14, 2.17, 2.18, 2.25 and 2.28 Å; H at 1.85 Å; nearest metal In at 3.21 Å", "from_the_defect_Å": 1.85, "in_the_perfect_film": "O at 2.09, 2.12, 2.12, 2.24, 2.26 and 2.51 Å; nearest metal In at 3.13 Å", "moved_from_there_Å": 0.83, "in_the_perfect_film_in_r²SCAN": {"C_Q_MHz": 284, "η": 0.67}, "C_Q_MHz": {"r²SCAN": 84, "LAK": 84, "HSE06": 89}, "η": {"r²SCAN": 0.87, "LAK": 0.91, "HSE06": 0.88}}], "other_atoms_within_4_Å": {"columns": "the atom (and its neighbours), its distance from the defect in Å, C_Q in MHz in the perfect film in r²SCAN, the same here in r²SCAN, LAK and HSE06, and η here in r²SCAN", "rows": ["O 168 (In3) 2.70 6.21 5.77 5.22 6.11 0.41", "In 66 (5 O) 2.76 217 264 264 275 0.19", "In 24 (4 O) 2.78 259 -289 -286 -305 0.90", "O 169 (In4) 2.89 -1.63 -1.37 -1.30 -1.40 0.62", "O 166 (In4) 3.00 -3.09 -3.37 -3.14 -3.55 0.46", "O 103 (In4) 3.02 2.46 2.04 -1.99 2.09 0.96", "In 32 (4 O) 3.12 160 -194 -191 -206 0.64", "O 79 (In3) 3.15 3.82 3.60 -3.28 3.89 0.98", "O 96 (In3) 3.16 5.46 5.39 4.90 5.73 0.80", "O 157 (In3) 3.31 3.28 3.32 3.10 3.48 0.70", "O 148 (In3) 3.33 4.33 4.25 3.95 4.49 0.69", "O 149 (In4) 3.49 2.34 2.35 2.19 2.44 0.67", "O 75 (In3) 3.49 5.55 5.47 4.98 5.79 0.30", "In 65 (6 O) 3.50 87 129 128 135 0.71", "In 56 (5 O) 3.55 191 206 203 217 0.26", "In 26 (5 O) 3.58 247 282 280 296 0.38", "In 50 (6 O) 3.69 93 74 72 77 0.95"]}, "run_times": ["r²SCAN ground state, with core levels and field gradients, in VASP, 2 runs (180 to 181 atoms): 506 to 518 s each on 16 vCPUs (AMD EPYC, Intel Xeon).", "LAK ground state, with core levels and field gradients, in VASP (181 atoms): 560 s on 16 vCPUs (AMD EPYC).", "HSE06 ground state, with core levels and field gradients, in VASP (181 atoms): 2,792 s on 16 vCPUs (AMD EPYC)."]}